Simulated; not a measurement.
{"material": "amorphous Zr₇₀Y₂₁Hf₉ oxide", "nominal_atomic_percent": {"Hf": 3.11, "O": 65.46, "Y": 7.25, "Zr": 24.18}, "how_its_cells_were_made": "The learned potential PET-MAD-S 1.6 cooled 6 melts of about 100 atoms (starting temperature 3700 to 4200 K) at 82 to 260 K/ps, with its pressure corrected to DFT's, to 45% of their starting temperature, and then to 300 K in a few ps. VASP, in r²SCAN+rVV10 without spin, then relaxed each glass's atoms and volume at 0 K. Springs kept the hot anions from pairing. So fast a quench leaves more disorder than a real glass has, and the composition may really crystallise or unmix.", "cell": "Number 2 of 6. One cell's values scatter about the glass's.", "atoms_in_the_cell": {"Hf": 3, "O": 63, "Y": 6, "Zr": 24}, "structure": {"method": "A learned potential's quench, last relaxed in r²SCAN+rVV10 by our DFT code.", "cubic_cell_side_angstrom": 10.614, "positions_angstrom": {"Hf": [[5.2, 9.53, 10.23], [4.61, 7.81, 7.89], [3.33, 7.04, 4.93]], "O": [[7.3, 3.5, 3.63], [0.83, 10.19, 9.65], [4.81, 5.46, 4.9], [10.09, 4.16, 6.88], [4.96, 7.92, 4.04], [2.0, 3.87, 7.04], [7.27, 0.55, 5.02], [0.31, 2.14, 9.09], [1.52, 5.47, 8.81], [0.46, 3.59, 3.66], [3.87, 2.72, 9.61], [9.22, 10.17, 0.32], [6.36, 7.92, 9.32], [4.91, 1.61, 1.58], [8.89, 1.68, 7.52], [7.45, 5.77, 4.99], [1.77, 2.82, 0.4], [5.07, 5.75, 8.28], [3.45, 0.1, 0.12], [7.34, 3.56, 6.47], [5.17, 6.38, 1.64], [7.63, 5.7, 8.07], [8.43, 9.82, 7.96], [10.15, 1.67, 1.96], [9.9, 8.26, 2.51], [7.36, 8.94, 3.72], [10.14, 6.79, 7.73], [2.81, 4.92, 2.19], [3.82, 7.77, 9.8], [3.95, 8.67, 6.1], [9.32, 4.47, 9.81], [5.93, 3.99, 1.18], [3.08, 6.46, 7.02], [8.85, 8.46, 5.86], [4.62, 3.63, 6.94], [0.29, 0.19, 7.0], [4.72, 0.65, 5.86], [6.07, 0.72, 9.67], [1.43, 9.78, 1.83], [10.14, 6.04, 4.35], [3.81, 5.12, 10.47], [2.27, 7.28, 3.04], [6.34, 7.79, 6.68], [9.38, 7.7, 9.93], [2.69, 1.3, 7.81], [10.16, 10.36, 4.12], [10.6, 4.91, 1.23], [1.47, 8.02, 5.49], [6.56, 3.48, 9.24], [7.43, 6.54, 2.54], [2.05, 5.37, 4.89], [5.14, 10.44, 3.41], [1.24, 7.14, 0.45], [2.55, 1.89, 2.62], [4.73, 3.29, 3.48], [9.89, 1.95, 5.22], [4.58, 9.82, 8.26], [6.7, 9.5, 1.05], [7.39, 1.48, 2.09], [2.32, 10.26, 4.06], [8.61, 2.06, 10.18], [1.88, 1.83, 5.38], [4.19, 8.75, 1.48]], "Y": [[8.58, 10.36, 2.36], [6.17, 5.62, 10.16], [2.51, 10.34, 6.27], [9.03, 3.98, 4.88], [3.28, 3.56, 5.15], [5.01, 1.54, 7.88]], "Zr": [[6.07, 1.74, 3.54], [0.98, 5.37, 2.98], [9.07, 0.04, 6.0], [10.35, 3.02, 0.49], [0.73, 1.52, 3.63], [2.2, 1.24, 9.7], [10.52, 6.07, 9.84], [3.42, 0.05, 2.23], [6.6, 2.16, 0.31], [8.23, 7.75, 7.9], [8.54, 7.29, 4.17], [0.93, 8.79, 3.69], [6.02, 8.16, 2.33], [1.01, 5.83, 6.77], [3.66, 3.33, 1.25], [3.4, 4.54, 8.5], [0.57, 2.32, 6.92], [8.36, 3.52, 8.28], [6.18, 5.16, 6.58], [6.09, 5.01, 3.19], [0.17, 8.92, 0.49], [3.26, 6.88, 0.94], [5.72, 9.54, 5.21], [9.56, 0.42, 9.12]]}}, "density": {"method": "The volume that VASP's r²SCAN+rVV10 gave after the learned potential's quench.", "known_error": "It was 4% from the measured density (root mean square) in 45 oxide glasses and dense films.", "g_per_cm3": 5.92}, "thermal_conductivity": {"method": "Calculated by the harmonic theory of Allen and Feldman, in r²SCAN+rVV10 without spin, by our plane-wave PAW DFT code. That relaxed the cell's atoms again at its volume, to 0.003 eV/Å, and found its force constants by perturbation theory, at 500 eV and Γ. They were interpolated to 4×4×4 wavevectors, with the long-ranged forces of the Born charges. A mode's diffusivity sums its couplings to the others by the heat flux, and we gave that sum's delta function a Gaussian's standard deviation of 1.2 meV, which is four spacings of the lower half of the modes. The modes have Bose–Einstein statistics, and the structure is frozen at every temperature. Anharmonicity, the long free paths of sound waves, any electrons' heat and a film's interfaces are left out.", "known_error": "It usually reads low, and it failed its check on films. For about 55 bulk oxide glasses at room temperature, it gave a median 0.8 of the measured value, and 0.65 to 1.1 for eight in ten. About a quarter of those were measured as diffusivities, which we multiplied by our own heat capacities. For 19 oxide and nitride films the median was 0.8 too, but that range was 0.5 to 1.6, and it predicted the changes between one laboratory's films no better than assuming none. In–Zn and In–Ga–Zn oxides read 0.45 to 0.75, and no oxide of Hf or Zr could be checked. Other temperatures are nearly unchecked, and the cold values can be much lower still, as Si₃N₄'s was at 100 K.", "at_300_k_w_per_m_k": 1.03, "along_x_y_and_z_at_300_k_w_per_m_k": [0.99, 1.06, 1.04], "by_temperature_w_per_m_k": {"100 K": 0.491, "150 K": 0.705, "200 K": 0.856, "250 K": 0.96, "300 K": 1.03, "400 K": 1.12, "500 K": 1.17, "600 K": 1.19}}, "dielectric_response": {"method": "Perturbation theory in r²SCAN+rVV10 by our DFT code, on a shifted 2×2×2 mesh, with the ions' part from the harmonic modes at Γ. One soft mode can dominate that part in a cell.", "known_error": "These weren't themselves checked against measurements. In 356 oxide cells both constants were a median 2% above those of a method in VASP, whose static constant erred by about 25% against measured oxides. That one was 1.6 to 1.8 times too high for five of nine films with much La or Zr, and only 0.4 to 0.6 of the four highest measured constants, those of Nb₂O₅, SrTa₂O₆, LaLuO₃ and a bismuth borate.", "electronic_dielectric_constant": 4.64, "static_dielectric_constant": 25.0, "mean_born_charges_e": {"Hf": 4.94, "O": -2.56, "Y": 3.98, "Zr": 5.1}}, "notes_on_the_results": {"remarks": ["3 of the 6 melts showed Bragg peaks at first, and ended amorphous only when cooled again, faster."]}, "run_times": ["r²SCAN+rVV10 relaxation, perturbation theory with a field and Allen–Feldman sums in our DFT code (96 atoms): 498 s on 16 vCPUs (AMD EPYC)."]}